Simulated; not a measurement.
{"formula": "SrCa7Mn5Ti3O23", "space_group": "P1", "property": "electric field gradients and quadrupole couplings", "method": {"name": "r²SCAN+U (U = 1.7 eV on Mn and 1.4 eV on Ti)", "program": "dft", "known_error": "In our tests on 74 crystals, none a known magnet or with a U, 83 quadrupole couplings lay typically 10% from the measured ones, but small ones can be far off, and in four salts with nearly degenerate d orbitals Fe's Mössbauer splittings were mostly 1.6 to 3 times too large."}, "notes": ["The gradients are for atoms at rest. Vzz is the tensor's principal value of largest size. A coupling is the size of eQVzz/h, for the isotope's tabulated quadrupole moment Q (Stone, IAEA, INDC(NDS)-0833, 2021). A site's number counts its element's sites in the structure's order.", "The gradients are those of the magnetic state, whose order, uneven filling of the orbitals or slight distortion can give a site a gradient or an asymmetry that the structure's symmetry forbids. Where it makes a site's atoms differ, the largest is given. An NQR line leaves out the hyperfine field of that order, which would split it.", "The remaining notes are on the crystal's structure and ground state.", "r²SCAN+U can choose the wrong magnetic order, or give one to a crystal that really has none."], "caution": "Some of these results are doubtful; see the notes after them.", "structure": {"cell": {"a": 7.61, "b": 7.592, "c": 7.578, "alpha": 90.14, "beta": 89.72, "gamma": 90.17}, "sites": [["Sr", "1a", 0.0103, -0.0006, 0.0131], ["Ca", "1a", 0.5282, 0.0126, 0.0045], ["Ca", "1a", 0.5058, 0.4909, -0.0199], ["Ca", "1a", 0.5414, 0.0038, 0.5224], ["Ca", "1a", 0.4943, 0.4759, 0.4955], ["Ca", "1a", 1.0199, -0.0012, 0.5233], ["Ca", "1a", 0.9893, 0.4854, 0.4798], ["Ca", "1a", 0.9781, 0.485, -0.0206], ["Mn", "1a", 0.2635, 0.2435, 0.2539], ["Mn", "1a", 0.7544, 0.2456, 0.2533], ["Mn", "1a", 0.7611, 0.245, 0.7484], ["Mn", "1a", 0.7607, 0.74, 0.2489], ["Mn", "1a", 0.7605, 0.7413, 0.7471], ["Ti", "1a", 0.2588, 0.246, 0.7533], ["Ti", "1a", 0.243, 0.7341, 0.244], ["Ti", "1a", 0.2667, 0.7428, 0.7504], ["O", "1a", 0.0082, 0.2203, 0.7775], ["O", "1a", 0.0107, 0.2801, 0.2198], ["O", "1a", 0.0137, 0.7678, 0.7751], ["O", "1a", 0.0184, 0.6971, 0.2059], ["O", "1a", 0.2428, 0.4945, 0.8003], ["O", "1a", 0.2934, 0.2082, 0.0067], ["O", "1a", 0.228, 0.2855, 0.5006], ["O", "1a", 0.3188, 0.4942, 0.2241], ["O", "1a", 0.2483, 0.7024, 0.496], ["O", "1a", 0.2856, 0.994, 0.7119], ["O", "1a", 0.2332, 0.9914, 0.289], ["O", "1a", 0.3228, 0.7809, 0.0088], ["O", "1a", 0.519, 0.7105, 0.7105], ["O", "1a", 0.5073, 0.2106, 0.2955], ["O", "1a", 0.5156, 0.2685, 0.7203], ["O", "1a", 0.7279, 0.2771, 1.0013], ["O", "1a", 0.7543, 0.9887, 0.217], ["O", "1a", 0.7306, 0.9929, 0.7773], ["O", "1a", 0.7963, 0.2089, 0.5005], ["O", "1a", 0.7231, 0.4955, 0.294], ["O", "1a", 0.7906, 0.7832, 0.4966], ["O", "1a", 0.7969, 0.4932, 0.7188], ["O", "1a", 0.725, 0.7056, 0.9992]], "relaxed_in": "r²SCAN+U (U = 1.7 eV on Mn and 1.4 eV on Ti)", "starting_structure": "a calculated one from the Materials Project"}, "values": {"sites": {"Sr": {"Vzz_1e21_V_per_m2": 3.94, "asymmetry": 0.61, "isotope": "87Sr", "quadrupole_coupling_size_MHz": 29.1, "highest_NQR_line_MHz": 4.69}, "Ca1": {"Vzz_1e21_V_per_m2": -3.31, "asymmetry": 0.75, "isotope": "43Ca", "quadrupole_coupling_size_MHz": 3.27, "highest_NQR_line_MHz": 0.658}, "Ca2": {"Vzz_1e21_V_per_m2": -2.37, "asymmetry": 0.75, "isotope": "43Ca", "quadrupole_coupling_size_MHz": 2.34, "highest_NQR_line_MHz": 0.472}, "Ca3": {"Vzz_1e21_V_per_m2": 3.31, "asymmetry": 0.7, "isotope": "43Ca", "quadrupole_coupling_size_MHz": 3.27, "highest_NQR_line_MHz": 0.664}, "Ca4": {"Vzz_1e21_V_per_m2": -1.98, "asymmetry": 0.3, "isotope": "43Ca", "quadrupole_coupling_size_MHz": 1.96, "highest_NQR_line_MHz": 0.415}, "Ca5": {"Vzz_1e21_V_per_m2": -2.58, "asymmetry": 0.7, "isotope": "43Ca", "quadrupole_coupling_size_MHz": 2.55, "highest_NQR_line_MHz": 0.518}, "Ca6": {"Vzz_1e21_V_per_m2": -2.57, "asymmetry": 0.19, "isotope": "43Ca", "quadrupole_coupling_size_MHz": 2.53, "highest_NQR_line_MHz": 0.541}, "Ca7": {"Vzz_1e21_V_per_m2": -1.44, "asymmetry": 0.97, "isotope": "43Ca", "quadrupole_coupling_size_MHz": 1.43, "highest_NQR_line_MHz": 0.275}, "Mn1": {"Vzz_1e21_V_per_m2": 2.78, "asymmetry": 0.83, "Vzz_axis": "towards a neighbouring O", "isotope": "55Mn", "quadrupole_coupling_size_MHz": 22.2, "highest_NQR_line_MHz": 6.03}, "Mn2": {"Vzz_1e21_V_per_m2": 2.28, "asymmetry": 0.39, "Vzz_axis": "towards a neighbouring O", "isotope": "55Mn", "quadrupole_coupling_size_MHz": 18.2, "highest_NQR_line_MHz": 5.32}, "Mn3": {"Vzz_1e21_V_per_m2": 1.8, "asymmetry": 0.01, "Vzz_axis": "towards a neighbouring O", "isotope": "55Mn", "quadrupole_coupling_size_MHz": 14.3, "highest_NQR_line_MHz": 4.3}, "Mn4": {"Vzz_1e21_V_per_m2": 1.94, "asymmetry": 0.68, "Vzz_axis": "at 74° to its shortest bond (to O)", "isotope": "55Mn", "quadrupole_coupling_size_MHz": 15.4, "highest_NQR_line_MHz": 4.31}, "Mn5": {"Vzz_1e21_V_per_m2": -1.61, "asymmetry": 0.09, "Vzz_axis": "along b (towards a neighbouring O)", "isotope": "55Mn", "quadrupole_coupling_size_MHz": 12.8, "highest_NQR_line_MHz": 3.84}, "Ti1": {"Vzz_1e21_V_per_m2": -2.07, "asymmetry": 0.28, "isotope": "49Ti", "quadrupole_coupling_size_MHz": 12.3, "highest_NQR_line_MHz": 2.62}, "Ti2": {"Vzz_1e21_V_per_m2": 7.06, "asymmetry": 0.47, "isotope": "49Ti", "quadrupole_coupling_size_MHz": 42.2, "highest_NQR_line_MHz": 8.84}, "Ti3": {"Vzz_1e21_V_per_m2": -2.72, "asymmetry": 0.77, "isotope": "49Ti", "quadrupole_coupling_size_MHz": 16.2, "highest_NQR_line_MHz": 3.26}, "O1": {"Vzz_1e21_V_per_m2": 6.3, "asymmetry": 0.31, "isotope": "17O", "quadrupole_coupling_size_MHz": 3.9, "highest_NQR_line_MHz": 1.15}, "O2": {"Vzz_1e21_V_per_m2": 10.6, "asymmetry": 0.16, "isotope": "17O", "quadrupole_coupling_size_MHz": 6.56, "highest_NQR_line_MHz": 1.96}, "O3": {"Vzz_1e21_V_per_m2": 6.02, "asymmetry": 0.37, "isotope": "17O", "quadrupole_coupling_size_MHz": 3.73, "highest_NQR_line_MHz": 1.09}, "O4": {"Vzz_1e21_V_per_m2": 2.76, "asymmetry": 0.24, "isotope": "17O", "quadrupole_coupling_size_MHz": 1.71, "highest_NQR_line_MHz": 0.508}, "O5": {"Vzz_1e21_V_per_m2": 1.67, "asymmetry": 0.26, "isotope": "17O", "quadrupole_coupling_size_MHz": 1.04, "highest_NQR_line_MHz": 0.307}, "O6": {"Vzz_1e21_V_per_m2": 6.95, "asymmetry": 0.23, "isotope": "17O", "quadrupole_coupling_size_MHz": 4.3, "highest_NQR_line_MHz": 1.28}, "O7": {"Vzz_1e21_V_per_m2": 6.63, "asymmetry": 0.17, "isotope": "17O", "quadrupole_coupling_size_MHz": 4.11, "highest_NQR_line_MHz": 1.22}, "O8": {"Vzz_1e21_V_per_m2": 7.18, "asymmetry": 0.3, "isotope": "17O", "quadrupole_coupling_size_MHz": 4.45, "highest_NQR_line_MHz": 1.31}, "O9": {"Vzz_1e21_V_per_m2": -2.31, "asymmetry": 0.87, "isotope": "17O", "quadrupole_coupling_size_MHz": 1.43, "highest_NQR_line_MHz": 0.387}, "O10": {"Vzz_1e21_V_per_m2": 1.53, "asymmetry": 0.38, "isotope": "17O", "quadrupole_coupling_size_MHz": 0.946, "highest_NQR_line_MHz": 0.277}, "O11": {"Vzz_1e21_V_per_m2": 6.76, "asymmetry": 0.57, "isotope": "17O", "quadrupole_coupling_size_MHz": 4.18, "highest_NQR_line_MHz": 1.19}, "O12": {"Vzz_1e21_V_per_m2": 3.13, "asymmetry": 0.79, "isotope": "17O", "quadrupole_coupling_size_MHz": 1.94, "highest_NQR_line_MHz": 0.53}, "O13": {"Vzz_1e21_V_per_m2": 7.1, "asymmetry": 0.24, "isotope": "17O", "quadrupole_coupling_size_MHz": 4.39, "highest_NQR_line_MHz": 1.3}, "O14": {"Vzz_1e21_V_per_m2": 11.1, "asymmetry": 0.17, "isotope": "17O", "quadrupole_coupling_size_MHz": 6.9, "highest_NQR_line_MHz": 2.06}, "O15": {"Vzz_1e21_V_per_m2": 6.63, "asymmetry": 0.15, "isotope": "17O", "quadrupole_coupling_size_MHz": 4.1, "highest_NQR_line_MHz": 1.23}, "O16": {"Vzz_1e21_V_per_m2": 10.4, "asymmetry": 0.01, "isotope": "17O", "quadrupole_coupling_size_MHz": 6.41, "highest_NQR_line_MHz": 1.92}, "O17": {"Vzz_1e21_V_per_m2": 9.45, "asymmetry": 0.27, "isotope": "17O", "quadrupole_coupling_size_MHz": 5.85, "highest_NQR_line_MHz": 1.73}, "O18": {"Vzz_1e21_V_per_m2": 10.9, "asymmetry": 0.01, "isotope": "17O", "quadrupole_coupling_size_MHz": 6.73, "highest_NQR_line_MHz": 2.02}, "O19": {"Vzz_1e21_V_per_m2": 10.3, "asymmetry": 0.06, "isotope": "17O", "quadrupole_coupling_size_MHz": 6.4, "highest_NQR_line_MHz": 1.92}, "O20": {"Vzz_1e21_V_per_m2": 9.56, "asymmetry": 0.13, "isotope": "17O", "quadrupole_coupling_size_MHz": 5.92, "highest_NQR_line_MHz": 1.77}, "O21": {"Vzz_1e21_V_per_m2": 9.15, "asymmetry": 0.26, "isotope": "17O", "quadrupole_coupling_size_MHz": 5.66, "highest_NQR_line_MHz": 1.68}, "O22": {"Vzz_1e21_V_per_m2": 11.0, "asymmetry": 0.08, "isotope": "17O", "quadrupole_coupling_size_MHz": 6.79, "highest_NQR_line_MHz": 2.03}, "O23": {"Vzz_1e21_V_per_m2": 9.79, "asymmetry": 0.08, "isotope": "17O", "quadrupole_coupling_size_MHz": 6.06, "highest_NQR_line_MHz": 1.81}}}, "ground_state": {"method": "r²SCAN+U", "program": "dft", "energy_above_hull_meV_per_atom": 40, "magnetic_order": "ferromagnetic"}, "notes_on_the_results": {"notes": ["At Mn3, a coarser mesh of k-points changes the gradient by 14%.", "At Mn5, a coarser mesh of k-points changes the gradient by 18%.", "By Löwdin's projections, Mn1's d orbitals hold 4.97 electrons, and dxy + dx²−y² − (dxz + dyz)/2 − dz² is +0.05, with z along the axis of Vzz; Mn2's d orbitals hold 5.00 electrons, and dxy + dx²−y² − (dxz + dyz)/2 − dz² is +0.06, with z along the axis of Vzz; Mn4's d orbitals hold 5.09 electrons, and dxy + dx²−y² − (dxz + dyz)/2 − dz² is −0.27, with z along the axis of Vzz. These counts move charge from anions to cations, so they compare only between sites with like neighbours, and to about 0.03 electron. A positive imbalance makes Vzz more positive, but uneven p orbitals, which aren't counted, often outweigh it.", "At Sr, Ca1, Ca2, Ca3, Ca4, Ca5, Ca6, Ca7, Ti1, Ti2, Ti3, O1, O2, O3, O4, O5, O6, O7, O8, O9, O10, O11, O12, O13, O14, O15, O16, O17, O18, O19, O20, O21, O22 and O23, a coarser mesh of k-points may change the gradient by up to a quarter, or by 0.04 × 10²¹ V/m² where it is small.", "Where the asymmetry is near 1, Vzz's sign and axis say little.", "The remaining notes are on the crystal's structure and ground state.", "The crystal's relaxation moved far from the starting structure.", "The electrons with a U may settle in several states, and this is the lowest that a search found in this cell.", "The ground state's Fermi level lies about 0.8 eV above a gap of about 0.4 eV, with 1 electron between them for every 39 atoms.", "The crystal comes out as a metal with its U, which suits insulators: a U favours moments, and an order of charges or orbitals that would open a gap can be missed."]}, "run_times": {"this_property": ["r²SCAN+U single point with electric field gradients, 2 runs (39 atoms, spin-polarised): 8.1 min (128 k-points) and 23 min (250 k-points) on 16 vCPUs (Intel Xeon).", "r²SCAN+U single point (39 atoms, 200 k-points, spin-polarised): 5.5 min on 16 vCPUs (AMD EPYC).", "Together these used 9.8 vCPU-hours."]}}